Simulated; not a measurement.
{"formula": "SnV4S8", "space_group": "F-43m", "property": "effective masses", "method": {"name": "r²SCAN without spin–orbit coupling or phonons, as the bare bands' conductivity masses, averaged over each edge's carriers at 300 K", "program": "The DFT code and BoltzTraP2 26.3.1", "known_error": "We have no test on magnets or on bands as narrow as its holes', whose masses depend strongly on the functional, and whose real carriers often hop as small polarons."}, "notes": ["The distance to the next band is the least at one k-point, among the states within 0.1 eV of the edge.", "The masses are averaged over magnetic domains.", "The moments are held in their order, which a real crystal may have lost at 300 K. Another order, even of nearly the same energy, can halve or double a heavy mass.", "The remaining notes are on the crystal's structure and ground state.", "r²SCAN can choose the wrong magnetic order, or give one to a crystal that really has none."], "caution": "Some of these results are doubtful; see the notes after them.", "structure": {"cell": {"a": 9.986}, "sites": [["Sn", "4a", 0, 0, 0], ["V", "16e", 0.3924, 0.3924, 0.3924], ["S", "16e", 0.1396, 0.1396, 0.1396], ["S", "16e", 0.6236, 0.6236, 0.6236]], "relaxed_in": "r²SCAN", "starting_structure": "a calculated one, made by putting other elements into a structure from the Materials Project or the Crystallography Open Database and relaxing it with the learned potential PET-OMat"}, "values": {"electron_mass_mₑ": 1.3, "electron_density_of_states_mass_mₑ": 1.2, "effective_density_of_conduction_states_at_300_K_per_cm3": 3.1e+19, "distance_to_the_next_conduction_band_of_its_spin_eV": 0.37, "hole_mass_mₑ": 5.6, "hole_density_of_states_mass_mₑ": 9.7, "effective_density_of_valence_states_at_300_K_per_cm3": 7.6e+20, "distance_to_the_next_valence_band_of_its_spin_eV": 0.0}, "ground_state": {"method": "r²SCAN", "program": "dft", "energy_above_hull_meV_per_atom": 12, "magnetic_order": "antiferromagnetic"}, "notes_on_the_results": {"notes": ["The gap of these bands, 0.24 eV, is well under HSE06's, 1.20, but HSE06 can overstate the gaps of such compounds, so either may be the nearer.", "The real crystal may be a metal, without these band edges.", "The magnetic cell is twice as large as the crystal's primitive cell. That folds the bands, so the next band can be the same one, brought from another wavevector.", "The remaining notes are on the crystal's structure and ground state.", "In its magnetic order, a distortion strains the crystal by up to 1.1% and shifts atoms by up to 0.04 Å, which is averaged out in the structure that is given.", "Calculated moments can open a gap as narrow as this crystal's in one that is really a metal, as r²SCAN's do in TaSe₂, though a real gap may also be wider."]}, "run_times": {"this_property": ["r²SCAN single point with band energies, 6 runs (26 atoms, 108 k-points, spin-polarised): from 22 s (bands at 4 k-points) to 3.9 min (bands at 320 k-points) on 16 vCPUs (AMD EPYC), summing to 12 min.", "BoltzTraP2, band interpolation and Boltzmann transport (26 atoms, 22 bands, 232 irreducible k-points): 11 s on 4 vCPUs (AMD EPYC).", "Together these used 3.2 vCPU-hours."]}}